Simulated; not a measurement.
{"formula": "SrGa2As2O7", "space_group": "R32", "property": "Pockels effect", "method": {"name": "r²SCAN perturbation theory for χ⁽²⁾, the Raman tensors, the Born charges and the vibrations at Γ, in a clamped cell at 0 K and at low optical frequency", "program": "The DFT code, with our own scripts for combining those by Veithen, Gonze and Ghosez's formula", "known_error": "In our tests on ten bulk crystals with gaps over 1.5 eV in r²SCAN, a main entry was typically 16% from the measured one and 0.6 to 1.3 times it, but three or four times off against films of AlN and GaN, and other entries were rougher."}, "notes": ["r is in Voigt's notation, with x along a and z along c. Symmetry gives the entries that aren't listed, and all change sign in the inverted crystal.", "Each largest value is over all polarisations of the light and directions of the field. The field's sense, which isn't given, is the one that makes r positive, and its parts' signs follow that.", "A field E changes the refractive index n by −n³rE/2.", "A direction in square brackets is a lattice vector's.", "The remaining notes are on the crystal's structure and ground state.", "The gap in r²SCAN is typically 20 to 30% too narrow, by our tests."], "structure": {"cell": {"a": 5.26, "c": 24.33}, "sites": [["Sr", "3a", 0, 0, 0], ["Ga", "6c", 0, 0, 0.4275], ["As", "6c", 0, 0, 0.231], ["O", "3b", 0, 0, 0.5], ["O", "18f", 0.0209, 0.4006, 0.9353]], "relaxed_in": "r²SCAN", "starting_structure": "a calculated one from the Open Quantum Materials Database"}, "values": {"largest_r_pm_per_V": 1.87, "largest_n3r_pm_per_V": 10.7, "largest_n3r_over_the_permittivity_along_the_field_pm_per_V": 0.94, "of_the_largest_r": {"light_polarised": "at θ = 85° from z and φ = −30° from x", "field": "along [110]", "electrons_part_pm_per_V": 0.87, "ions_part_pm_per_V": 1.0, "clamped_permittivity_along_the_field": 11.3, "vibrations_that_give_most": [{"frequency_cm-1": 117, "part_pm_per_V": 0.94, "kinetic_energy": "78% on Sr"}, {"frequency_cm-1": 627, "part_pm_per_V": -0.2, "kinetic_energy": "91% on O"}]}, "of_the_largest_n3r_over_the_permittivity": {"light_polarised": "at θ = 86° from z and φ = −30° from x", "field": "at θ = 75° from z and φ = −120° from x", "refractive_index": 1.787, "r_pm_per_V": 1.8, "electrons_part_pm_per_V": 0.84, "ions_part_pm_per_V": 0.97, "clamped_permittivity_along_the_field": 10.9, "vibrations_that_give_most": [{"frequency_cm-1": 117, "part_pm_per_V": 0.92, "kinetic_energy": "78% on Sr"}]}, "r_pm_per_V": {"r11": -1.86, "r41": 0.16}, "electrons_parts_pm_per_V": {"r11": -0.87, "r41": 0.0}, "ions_parts_pm_per_V": {"r11": -0.98, "r41": 0.16}, "refractive_indices_for_light_polarised": {"across c": 1.787, "along c": 1.682}}, "ground_state": {"method": "r²SCAN", "program": "dft", "energy_above_hull_meV_per_atom": 10, "magnetic_order": "none"}, "notes_on_the_results": {"notes": ["The electrons' response keeps r²SCAN's own gap, which is about 4.5 eV on its k-mesh, though a mesh can miss the band edges. The cell is clamped, as above its acoustic resonances, so the part that a piezoelectric strain adds is left out.", "The product n³r is largest for about the same light and field as r."]}, "run_times": {"this_property": ["r²SCAN DFPT Raman tensors and χ⁽²⁾ with their ground state (12 atoms, 3×3×3 k-mesh, 4×4×4 k-mesh for the density and further k-points of its own for the field's response): 35 s on 16 vCPUs (AMD EPYC).", "r²SCAN DFPT Γ-point phonons, permittivity and Born charges with their ground state (12 atoms, 49 k-points, further k-points of its own for the field's response): 16 s on 16 vCPUs (AMD EPYC).", "Together these used 14 vCPU-minutes."]}}